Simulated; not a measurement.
{"formula": "Fe2ScOsO8", "space_group": "Cmmm", "property": "effective masses", "method": {"name": "r²SCAN+U without spin–orbit coupling or phonons, as the bare bands' conductivity masses, averaged over each edge's carriers at 300 K", "program": "The DFT code and BoltzTraP2 26.3.1", "known_error": "We have no test on magnets, whose masses depend strongly on the functional and the U."}, "notes": ["A carrier's mass is the harmonic mean over directions.", "The distance to the next band is the least at one k-point, among the states within 0.1 eV of the edge.", "Spin–orbit coupling on its heavy atoms can change the masses markedly.", "The moments are held in their order, which a real crystal may have lost at 300 K. Another order, even of nearly the same energy, can halve or double a heavy mass.", "These masses can depend strongly on the U, and with the same U two codes differed by a quarter in one of our tests. Real carriers in such a crystal may hop as small polarons, which are left out.", "The remaining notes are on the crystal's structure and ground state.", "The magnetic orders were compared without spin–orbit coupling, which is strong on Os, and can change which is lowest.", "r²SCAN+U can choose the wrong magnetic order, or give one to a crystal that really has none."], "caution": "Some of these results are doubtful; see the notes after them.", "values": {"electron_mass_mₑ": 1.3, "electron_masses_by_direction_mₑ": {"along c": 0.8, "along b": 1.3, "along a": 2.5}, "electron_density_of_states_mass_mₑ": 1.2, "effective_density_of_conduction_states_at_300_K_per_cm3": 3.3e+19, "distance_to_the_next_conduction_band_of_its_spin_eV": 0.24, "hole_mass_mₑ": 2.1, "hole_masses_by_direction_mₑ": {"along b": 1.7, "along a": 2.3, "along c": 2.9}, "hole_density_of_states_mass_mₑ": 3.0, "effective_density_of_valence_states_at_300_K_per_cm3": 1.3e+20, "distance_to_the_next_valence_band_of_its_spin_eV": 0.24}, "structure": {"cell": {"a": 6.52, "b": 6.558, "c": 6.152}, "sites": [["Fe", "4k", 0, 0, 0.2391], ["Sc", "2b", 0.5, 0, 0], ["Os", "2c", 0.5, 0, 0.5], ["O", "4g", 0.1908, 0, 0], ["O", "4h", 0.2154, 0, 0.5], ["O", "8n", 0, 0.3029, 0.2745]], "relaxed_in": "r²SCAN+U (U = 2.5 eV on Fe)", "starting_structure": "a calculated one, made by putting other elements into a structure from the Materials Project or the Crystallography Open Database and relaxing it with the learned potential PET-OMat"}, "ground_state": {"method": "r²SCAN+U", "program": "dft", "energy_above_hull_meV_per_atom": 63, "magnetic_order": "antiferromagnetic"}, "notes_on_the_results": {"notes": ["The gap of these bands, 0.38 eV, is well under HSE06's, 1.41, but HSE06 can overstate the gaps of such compounds, so either may be the nearer.", "The real crystal may be a metal, without these band edges.", "The magnetic cell is twice as large as the crystal's primitive cell. That folds the bands, so the next band can be the same one, brought from another wavevector.", "The remaining notes are on the crystal's structure and ground state.", "The crystal has moments on Os, which has no U, and in our tests on such compounds the gap in r²SCAN+U was typically a third of HSE06's."]}, "run_times": {"this_property": ["r²SCAN+U single point with band energies, 5 runs (24 atoms, 392 k-points, spin-polarised): from 49 s (bands at 40 k-points) to 2.1 min (bands at 249 k-points) on 16 vCPUs (Intel Xeon), summing to 8.2 min.", "BoltzTraP2, band interpolation and Boltzmann transport (24 atoms, 10 bands, 388 irreducible k-points): 7 s on 4 vCPUs (AMD EPYC).", "Together these used 2.2 vCPU-hours."]}}